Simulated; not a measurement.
{"formula": "SmCuW2O8", "space_group": "P-1", "property": "electric field gradients and quadrupole couplings", "method": {"name": "r²SCAN", "program": "our DFT code", "known_error": "In our tests on 74 crystals, 83 quadrupole couplings of various elements lay typically 10% from the measured ones, and within 25% four times in five, though small ones can be far off."}, "notes": ["The gradients are for atoms at rest. Vzz is the tensor's principal value of largest size. A coupling is the size of eQVzz/h, for the isotope's tabulated quadrupole moment Q (Stone, IAEA, INDC(NDS)-0833, 2021). A site's number counts its element's sites in the structure's order.", "Spin–orbit coupling is left out, which can move the gradients at and beside W. In our tests it moved some heavy elements' by next to nothing, and Bi's in Bi₂Se₃ by over half.", "We haven't compared a gradient at W1 and W2 with measurement, so the known error doesn't cover it.", "Any hyperfine field from the 4f moments of Sm is left out.", "The remaining notes are on the crystal's structure and ground state.", "Sm is calculated as trivalent, with its 4f electrons held in the core, so their moment and levels are left out. Its PAW file is pslibrary's, regenerated with an added f projector that was set by agreement with VASP.", "r²SCAN binds monovalent Cu in oxides too weakly against divalent Cu and the metal, by about 0.1 eV for each Cu atom in our test against measurement. So it makes Cu₂O unstable against CuO and Cu, though the real one is stable. Sm's empty 4f level may really lie below the conduction band, and narrow the gap.", "r²SCAN puts Cu's and Ag's filled d levels too high, so such a compound's gap is typically 0.8 to 1.5 eV too narrow, and can close.", "The ground state's values with spin–orbit coupling are our DFT code's without it, plus the changes that VASP finds in r²SCAN, since our DFT code can't add it with our PAW files that hold 4f electrons in the core."], "caution": "Some of these results are doubtful; see the notes after them.", "structure": {"cell": {"a": 7.164, "b": 7.343, "c": 7.465, "alpha": 115.18, "beta": 115.29, "gamma": 91.39}, "sites": [["Sm", "2i", 0.1775, 0.2827, 0.4528], ["Cu", "2i", 0.2258, 0.6869, -0.0324], ["W", "2i", 0.2714, 0.3006, 0.0327], ["W", "2i", 0.3526, 0.8965, 0.6998], ["O", "2i", 0.0565, 0.3118, 0.1004], ["O", "2i", 0.1446, 0.9909, 0.8019], ["O", "2i", 0.1771, 0.6393, 0.5521], ["O", "2i", 0.1918, 0.3638, 0.8074], ["O", "2i", 0.2851, 0.9864, 0.5033], ["O", "2i", 0.39, 0.1722, 0.263], ["O", "2i", 0.4672, 0.5352, 0.2639], ["O", "2i", 0.4832, 0.8269, 0.0138]], "relaxed_in": "r²SCAN", "starting_structure": "a measured one from the Crystallography Open Database"}, "values": {"sites": {"Sm": {"Vzz_1e21_V_per_m2": null}, "Cu": {"Vzz_1e21_V_per_m2": 10.3, "asymmetry": 0.62, "Vzz_axis": "at 87° to its shortest bond (to O)", "isotope": "63Cu", "quadrupole_coupling_size_MHz": 54.8, "highest_NQR_line_MHz": 29.1}, "W1": {"Vzz_1e21_V_per_m2": 26.2, "asymmetry": 0.46}, "W2": {"Vzz_1e21_V_per_m2": 31.2, "asymmetry": 0.45}, "O1": {"Vzz_1e21_V_per_m2": 3.73, "asymmetry": 0.3, "isotope": "17O", "quadrupole_coupling_size_MHz": 2.31, "highest_NQR_line_MHz": 0.681}, "O2": {"Vzz_1e21_V_per_m2": -3.42, "asymmetry": 0.45, "isotope": "17O", "quadrupole_coupling_size_MHz": 2.12, "highest_NQR_line_MHz": 0.613}, "O3": {"Vzz_1e21_V_per_m2": -2.24, "asymmetry": 0.95, "isotope": "17O", "quadrupole_coupling_size_MHz": 1.39, "highest_NQR_line_MHz": 0.369}, "O4": {"Vzz_1e21_V_per_m2": 2.65, "asymmetry": 0.85, "isotope": "17O", "quadrupole_coupling_size_MHz": 1.64, "highest_NQR_line_MHz": 0.444}, "O5": {"Vzz_1e21_V_per_m2": -1.2, "asymmetry": 0.98, "isotope": "17O", "quadrupole_coupling_size_MHz": 0.743, "highest_NQR_line_MHz": 0.197}, "O6": {"Vzz_1e21_V_per_m2": -2.3, "asymmetry": 0.78, "isotope": "17O", "quadrupole_coupling_size_MHz": 1.42, "highest_NQR_line_MHz": 0.39}, "O7": {"Vzz_1e21_V_per_m2": 2.01, "asymmetry": 0.18, "isotope": "17O", "quadrupole_coupling_size_MHz": 1.25, "highest_NQR_line_MHz": 0.372}, "O8": {"Vzz_1e21_V_per_m2": -2.57, "asymmetry": 0.27, "isotope": "17O", "quadrupole_coupling_size_MHz": 1.59, "highest_NQR_line_MHz": 0.471}}}, "ground_state": {"method": "r²SCAN", "program": "our DFT code", "energy_above_hull_meV_per_atom": 20, "magnetic_order_without_4f_moments": "none"}, "notes_on_the_results": {"notes": ["In 10²¹ V/m², Vzz comes out as −6.93 (asymmetry 0.37) at Sm. That isn't given as a value, since the 4f electrons are frozen as a round shell, which leaves out their own gradient.", "By Löwdin's projections, Cu's d orbitals hold 9.71 electrons, and dxy + dx²−y² − (dxz + dyz)/2 − dz² is −0.06, with z along the axis of Vzz. These counts move charge from anions to cations, so they compare only between sites with like neighbours, and to about 0.03 electron. A positive imbalance makes Vzz more positive, but uneven p orbitals, which aren't counted, often outweigh it.", "Where the asymmetry is near 1, Vzz's sign and axis say little."]}, "run_times": {"this_property": ["Our DFT code, r²SCAN single point with electric field gradients (24 atoms, 150 k-points): 15 s on 16 vCPUs (AMD EPYC).", "Our DFT code, r²SCAN single point (24 atoms, 150 k-points): 32 s on 16 vCPUs (AMD EPYC).", "Together these used 13 vCPU-minutes."]}}